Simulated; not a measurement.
{"material": "amorphous Zr₆₆.₇Co₁₆.₆Fe₁₆.₆", "nominal_atomic_percent": {"Co": 16.6, "Fe": 16.6, "Zr": 66.7}, "how_its_cells_were_made": "The learned potential PET-OMat-S 1.0 cooled 6 melts of about 96 atoms (starting temperature 1700 to 2000 K) at 13 to 15 K/ps, with its pressure corrected to DFT's, to 45% of their starting temperature, and then to 300 K in a few ps. VASP, in r²SCAN at one k-point, with collinear spin from a ferromagnetic start, then relaxed each glass's atoms and volume at 0 K. So fast a quench leaves more disorder than a real glass has, and the composition may really crystallise or unmix.", "cell": "Number 2 of 6. One cell's values scatter about the glass's.", "atoms_in_the_cell": {"Co": 16, "Fe": 16, "Zr": 64}, "structure": {"method": "A learned potential's quench, relaxed in r²SCAN by VASP.", "cubic_cell_side_angstrom": 12.195, "positions_angstrom": {"Co": [[6.83, 5.3, 2.33], [12.15, 8.0, 11.04], [4.93, 6.26, 10.86], [6.93, 7.29, 6.72], [5.21, 11.58, 4.37], [5.61, 11.21, 0.12], [0.17, 10.72, 3.21], [6.06, 0.31, 6.77], [10.3, 1.39, 6.01], [6.86, 8.86, 1.1], [2.35, 5.43, 7.98], [4.32, 4.25, 6.03], [10.46, 9.55, 6.56], [4.28, 1.15, 8.5], [12.09, 7.51, 5.84], [6.54, 7.49, 9.58]], "Fe": [[12.13, 3.49, 5.59], [8.84, 11.87, 9.95], [9.99, 2.09, 1.13], [8.76, 0.71, 2.45], [4.06, 11.21, 10.04], [2.63, 7.98, 0.51], [2.68, 1.62, 2.94], [2.18, 3.22, 4.71], [6.34, 4.47, 10.01], [8.79, 9.54, 5.04], [0.64, 11.76, 11.55], [3.7, 9.53, 5.24], [8.95, 5.01, 4.09], [10.25, 3.81, 9.38], [2.4, 5.84, 2.77], [9.34, 7.77, 10.14]], "Zr": [[2.74, 5.06, 0.25], [5.25, 0.78, 2.17], [2.39, 8.17, 7.11], [8.6, 3.61, 11.57], [7.52, 10.79, 2.79], [10.03, 11.08, 1.07], [8.37, 8.99, 8.21], [0.97, 4.1, 9.88], [6.37, 11.62, 9.08], [5.12, 1.45, 10.95], [8.98, 11.79, 7.23], [1.98, 0.96, 9.75], [11.67, 8.13, 8.35], [7.36, 6.61, 11.94], [10.73, 1.08, 10.92], [9.71, 5.2, 1.74], [2.67, 11.39, 3.68], [7.71, 9.76, 11.19], [1.85, 9.89, 9.87], [10.77, 5.9, 10.7], [4.89, 7.31, 4.84], [4.76, 8.83, 11.42], [4.8, 6.77, 1.7], [3.04, 11.36, 0.44], [11.93, 5.29, 7.36], [10.81, 8.67, 3.46], [9.39, 7.04, 5.94], [0.18, 0.65, 1.84], [4.26, 4.02, 3.16], [11.81, 3.5, 0.08], [7.5, 3.0, 2.56], [4.38, 1.65, 5.18], [0.39, 6.57, 1.09], [4.91, 9.01, 8.31], [6.68, 4.91, 5.22], [3.79, 3.84, 9.8], [9.84, 8.13, 0.57], [2.57, 2.16, 0.34], [3.26, 11.48, 7.12], [6.39, 10.04, 5.8], [4.98, 6.02, 7.85], [4.82, 9.63, 2.46], [10.26, 11.67, 4.36], [0.93, 3.67, 2.62], [5.64, 3.98, 0.35], [0.63, 10.0, 5.56], [0.52, 9.65, 0.85], [9.31, 3.66, 6.4], [7.71, 7.55, 3.2], [2.26, 5.69, 5.41], [11.64, 5.77, 4.16], [7.51, 1.14, 4.95], [8.24, 2.06, 9.0], [12.1, 11.46, 7.97], [2.3, 6.94, 10.09], [10.73, 10.12, 10.37], [10.36, 2.64, 3.68], [2.4, 2.88, 7.29], [8.29, 5.69, 8.65], [5.84, 2.92, 7.58], [7.7, 0.68, 0.04], [0.76, 1.04, 5.23], [11.5, 2.2, 8.09], [2.03, 8.24, 3.41]]}}, "density": {"method": "The volume that VASP's r²SCAN gave after the learned potential's quench.", "known_error": "Against 31 measured amorphous metals it was 3% high on average, and its root-mean-square error in a change was 9%.", "g_per_cm3": 7.03}}